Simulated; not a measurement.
{"formula": "BaSrRu2Ge2", "space_group": "P4mm", "property": "electric field gradients and quadrupole couplings", "method": {"name": "r²SCAN", "program": "dft", "known_error": "In our tests on 74 crystals, 83 quadrupole couplings of various elements lay typically 10% from the measured ones, and within 25% four times in five, though small ones can be far off."}, "notes": ["The gradients are for atoms at rest. Vzz is the tensor's principal value of largest size. A coupling is the size of eQVzz/h, for the isotope's tabulated quadrupole moment Q (Stone, IAEA, INDC(NDS)-0833, 2021). A site's number counts its element's sites in the structure's order."], "caution": "Some of these results are doubtful; see the notes after them.", "structure": {"cell": {"a": 4.404, "c": 7.751}, "sites": [["Ba", "1a", 0, 0, 0], ["Sr", "1b", 0.5, 0.5, 0.394], ["Ru", "2c", 0.5, 0, 0.6826], ["Ge", "1a", 0, 0, 0.5362], ["Ge", "1b", 0.5, 0.5, 0.8321]], "relaxed_in": "r²SCAN", "starting_structure": "a calculated one from the Open Quantum Materials Database"}, "values": {"sites": {"Ba": {"Vzz_1e21_V_per_m2": -3.43, "asymmetry": 0.0, "Vzz_axis": "along c (towards a neighbouring Ge)", "isotope": "137Ba", "quadrupole_coupling_size_MHz": 19.5, "highest_NQR_line_MHz": 9.77}, "Sr": {"Vzz_1e21_V_per_m2": -0.12, "asymmetry": 0.0, "isotope": "87Sr", "quadrupole_coupling_size_MHz": 0.881, "highest_NQR_line_MHz": 0.147}, "Ru": {"Vzz_1e21_V_per_m2": 7.26, "asymmetry": 0.05, "isotope": "101Ru", "quadrupole_coupling_size_MHz": 80.7, "highest_NQR_line_MHz": 24.2}, "Ge1": {"Vzz_1e21_V_per_m2": 2.26, "asymmetry": 0.0, "isotope": "73Ge", "quadrupole_coupling_size_MHz": 10.7, "highest_NQR_line_MHz": 1.79}, "Ge2": {"Vzz_1e21_V_per_m2": 1.29, "asymmetry": 0.0, "isotope": "73Ge", "quadrupole_coupling_size_MHz": 6.13, "highest_NQR_line_MHz": 1.02}}}, "ground_state": {"method": "r²SCAN", "program": "dft", "energy_above_hull_meV_per_atom": 10, "magnetic_order": "none"}, "notes_on_the_results": {"notes": ["At Sr, Ru, Ge1 and Ge2, a coarser mesh of k-points may change the gradient by up to a quarter, or by 0.04 × 10²¹ V/m² where it is small."]}, "run_times": {"this_property": ["r²SCAN single point with electric field gradients (6 atoms, 2,700 k-points): 20 s on 16 vCPUs (AMD EPYC).", "r²SCAN single point with electric field gradients (6 atoms, 1,210 k-points): 33 s on 4 vCPUs (AMD EPYC).", "Together these used 7.5 vCPU-minutes."]}}